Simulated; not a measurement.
{"material": "I4/mmm WSi₂(110) on Pnma Cr₃C(010)", "family": "joints between two conductors", "design": {"substrate": "Cr3C", "film": "WSi2", "fit": 1}, "method": "One abrupt interface between two stoichiometric slabs in vacuum, at 0 K, with the film strained to the substrate. Indices are on the axes of each space group's standard setting. Each crystal was relaxed beforehand in r²SCAN+rVV10 in VASP. The learned potential PET-MAD ranked its faces and endings, and with D3 chose the arrangement, and but for magnetic metals and some other magnets set the film's thinning and inner displacements and each slab's far face, which DFT holds as they are. r²SCAN+rVV10 in our DFT code (PAW, 480 eV, dipole correction) relaxed up to 6 Å on each side of the interface, and the same atoms of each slab alone, for up to three pairs of endings. The values are those of the pair with the highest work of separation less the cost of its two cuts, which is the potential's less what the bare slabs gain in DFT.", "check_against_measurements": {"summary": "The works were compared with published values for 30 pairs. The 6 pairs of solid elements, whose values rest on estimated surface energies, were 0.27 J/m² off (root mean square), but the 24 of a metal on a carbide, nitride or boride, mostly measured as liquid drops and then raised by 28% (the median by which the solid metals' calculated surface energies exceed their liquids' measured surface tensions), were 1.3 J/m² too high on average, and their differences hardly beat predicting none (1.15 against 1.26 J/m²). The work functions of 41 faces, nearly all of elements, were 0.31 eV off, and 0.11 eV too low on average. Works between other compounds, and the distance, are unchecked. About a fifth of the library was added after this comparison: most of its magnets, ordered alloys and semimetals, every crystal of over 24 atoms, and those with Pr, Nd or a noble gas.", "properties": {"work of separation": {"bar": "missed, with an error in a change of 1.18 J/m², against a bar of 0.45 and 1.44 for predicting no change", "least_change_taken_as_resolved": "1.45 J/m²"}, "contact potential": {"bar": "missed, with an error in a change of 0.41 eV, against a bar of 0.30 and 0.82 for predicting no change", "least_change_taken_as_resolved": "0.45 eV"}}}, "warnings": ["Nothing tests how far the two crystals would react in time, or whether this interface could be grown. Other faces, endings or oxygen contents can give very different values."], "substrate": {"formula": "Cr3C", "space_group": "Pnma", "lattice_lengths_A": [5.187, 6.558, 4.47], "face": "(010)", "cells_in_the_ending": 1, "outer_planes_before_relaxing": "Cr₂, Cr₂ at 0.7 Å, Cr₂C₂ at 2.0 Å", "on_the_relaxed_bare_face": "each element's outermost atom lies at a depth of 0.0 Å for Cr and 1.9 Å for C", "bare_work_function_eV": 4.73}, "film": {"formula": "WSi2", "space_group": "I4/mmm", "lattice_lengths_A": [3.204, 3.204, 7.795], "face": "(110)", "cells_in_the_ending": 1, "outer_planes_before_relaxing": "WSi₂, WSi₂ at 2.3 Å", "on_the_relaxed_bare_face": "each element's outermost atom lies at a depth of 0.0 Å for Si and 0.2 Å for W", "note": "The lattice lengths are the unstrained crystal's, and the bare levels the strained film's.", "bare_work_function_eV": 4.3}, "fit": "4 cells of WSi₂(110) on 3 of Cr₃C(010), with [1-11] along [001], in 69.6 Å² and 168 atoms; the film is strained by −0.5% and −1.1% in the plane and +0.3% along its normal", "values": {"work_of_separation_J_per_m2": 5.54, "shortest_distance_across_A": 2.3, "contact_potential_eV": -0.44}, "standard_errors": {}, "definitions": {"work_of_separation_J_per_m2": "The energy to part the interface into two relaxed slabs, with the film still strained.", "shortest_distance_across_A": "The shortest distance between an atom of the substrate and one of the film.", "contact_potential_eV": "The film's work function less the substrate's, on the bare faces that join."}, "search": ["the learned potential PET-MAD, with D3's dispersion, relaxed 30 placings of 3 pairs of endings, and has a work of separation of 5.51 J/m² for this one", "Cr₃C ends, before relaxing and in one cell of its face, in Cr₂, Cr₂ at 0.7 Å, Cr₂C₂ at 2.0 Å", "WSi₂ ends, before relaxing and in one cell of its face, in WSi₂, WSi₂ at 2.3 Å"], "other_endings": ["in the same DFT with Cr₃C ending in Cr₂, Cr₂C₂ at 1.3 Å, Cr₂ at 2.6 Å, which ranks 0.74 J/m² behind: contact potential −0.01 eV and work of separation 5.07 J/m², with a bare work function of 4.31 eV for Cr₃C and Si–Cr nearest across (its joined cell's furthest atom, of Si, moved 0.43 Å)"], "bonding": "shortest distance across 2.30 Å (Si–Cr, the film's atom first); contacts within 1.17 times their covalent radii and 0.7 Å of both atoms' shortest: Si–Cr 31.6 per nm² at 2.30–2.89 Å, W–Cr 18.7 per nm² at 2.43–3.09 Å", "structure": {"cell_A": [[4.47, 0.0, 0.0], [0.0, 15.561, 0.0], [0.0, 0.0, 38.4]], "symbols": "Cr Cr C C Cr Cr Cr Cr Cr Cr C C Cr Cr Cr Cr Cr Cr C C Cr Cr Cr Cr Cr Cr C C Cr Cr Cr Cr Cr Cr C C Cr Cr Cr Cr Cr Cr C C Cr Cr Cr Cr Cr Cr C C Cr Cr Cr Cr Cr Cr C C Cr Cr Cr Cr Cr Cr C C Cr Cr Cr Cr Cr Cr C C Cr Cr Cr Cr Cr Cr C C Cr Cr Cr Cr Cr Cr C C Cr Cr Cr Cr W Si Si W Si Si W Si Si W Si Si W Si Si W Si Si W Si Si W Si Si W Si Si W Si Si W Si Si W Si Si W Si Si W Si Si W Si Si W Si Si W Si Si W Si Si W Si Si W Si Si W Si Si W Si Si W Si Si W Si Si", "substrate_atoms": 96, "positions_from_the_learned_potential_A": [[3.82, 5.1, 6.77], [2.88, 2.51, 6.77], [0.19, 3.29, 6.8], [2.04, 0.69, 6.8], [0.68, 1.66, 7.79], [1.55, 4.25, 7.79], [3.76, 3.51, 8.67], [2.95, 0.91, 8.67], [0.71, 0.16, 9.87], [1.53, 2.75, 9.86], [4.18, 1.93, 9.9], [2.53, 4.52, 9.9], [2.95, 0.9, 11.17], [3.76, 3.5, 11.17], [1.52, 4.28, 11.9], [0.71, 1.69, 11.9], [3.78, 5.06, 13.17], [2.92, 2.46, 13.17], [0.32, 3.25, 13.17], [1.92, 0.65, 13.17], [0.67, 1.67, 14.41], [1.56, 4.26, 14.4], [3.78, 3.54, 15.25], [2.91, 0.96, 15.24], [0.69, 0.19, 16.45], [1.51, 2.81, 16.43], [4.13, 1.97, 16.5], [2.57, 4.57, 16.49], [3.02, 0.88, 17.83], [3.57, 3.45, 17.86], [1.23, 4.55, 18.29], [0.93, 1.83, 18.32], [3.82, 10.29, 6.77], [2.88, 7.69, 6.77], [0.19, 8.47, 6.8], [2.04, 5.88, 6.8], [0.68, 6.84, 7.79], [1.55, 9.43, 7.79], [3.76, 8.69, 8.67], [2.95, 6.1, 8.67], [0.71, 5.34, 9.87], [1.53, 7.94, 9.86], [4.18, 7.11, 9.9], [2.53, 9.71, 9.9], [2.95, 6.09, 11.17], [3.76, 8.68, 11.17], [1.52, 9.47, 11.9], [0.71, 6.88, 11.9], [3.78, 10.24, 13.17], [2.92, 7.65, 13.17], [0.32, 8.43, 13.17], [1.92, 5.84, 13.17], [0.68, 6.86, 14.4], [1.57, 9.45, 14.41], [3.79, 8.73, 15.19], [2.92, 6.12, 15.2], [0.73, 5.43, 16.37], [1.56, 7.96, 16.42], [4.16, 7.16, 16.38], [2.58, 9.74, 16.47], [3.25, 6.05, 17.8], [3.72, 8.59, 17.75], [1.32, 9.61, 18.29], [1.32, 7.08, 18.48], [3.82, 15.47, 6.77], [2.88, 12.88, 6.77], [0.19, 13.66, 6.8], [2.04, 11.07, 6.8], [0.68, 12.03, 7.79], [1.55, 14.62, 7.79], [3.76, 13.88, 8.67], [2.95, 11.28, 8.67], [0.71, 10.53, 9.87], [1.53, 13.13, 9.86], [4.18, 12.3, 9.9], [2.53, 14.89, 9.9], [2.95, 11.28, 11.17], [3.76, 13.87, 11.17], [1.52, 14.66, 11.9], [0.71, 12.06, 11.9], [3.78, 15.43, 13.17], [2.92, 12.84, 13.17], [0.32, 13.62, 13.17], [1.92, 11.03, 13.17], [0.67, 12.05, 14.4], [1.56, 14.65, 14.4], [3.79, 13.92, 15.23], [2.92, 11.32, 15.22], [0.71, 10.57, 16.4], [1.54, 13.21, 16.37], [4.18, 12.33, 16.44], [2.6, 14.96, 16.49], [3.07, 11.24, 17.78], [3.63, 13.78, 17.8], [1.42, 14.78, 18.37], [1.03, 12.29, 18.28], [2.65, 9.11, 31.46], [0.39, 7.8, 31.63], [0.44, 10.42, 31.63], [1.53, 11.06, 29.26], [3.77, 9.76, 29.33], [1.53, 8.47, 29.33], [2.65, 9.12, 27.05], [0.41, 7.81, 27.05], [0.43, 10.42, 27.05], [1.53, 11.06, 24.8], [3.76, 9.76, 24.81], [1.54, 8.47, 24.8], [2.64, 9.11, 22.58], [0.38, 7.82, 22.55], [0.4, 10.41, 22.55], [1.57, 11.05, 20.41], [3.72, 9.77, 19.94], [1.47, 8.49, 20.42], [0.42, 5.22, 31.46], [2.63, 3.91, 31.63], [2.68, 6.53, 31.63], [3.77, 7.17, 29.26], [1.54, 5.87, 29.33], [3.77, 4.58, 29.33], [0.42, 5.22, 27.05], [2.65, 3.92, 27.05], [2.66, 6.52, 27.05], [3.76, 7.17, 24.81], [1.52, 5.86, 24.8], [3.77, 4.58, 24.81], [0.4, 5.23, 22.57], [2.66, 3.93, 22.54], [2.65, 6.53, 22.56], [3.7, 7.19, 20.32], [1.55, 5.83, 20.4], [3.74, 4.66, 20.02], [2.65, 1.33, 31.46], [0.39, 0.02, 31.63], [0.44, 2.64, 31.63], [1.53, 3.28, 29.26], [3.77, 1.98, 29.33], [1.53, 0.69, 29.33], [2.65, 1.33, 27.05], [0.41, 0.03, 27.05], [0.43, 2.63, 27.05], [1.54, 3.27, 24.79], [3.77, 1.98, 24.8], [1.55, 0.69, 24.78], [2.66, 1.33, 22.53], [0.42, 0.03, 22.51], [0.41, 2.63, 22.53], [1.56, 3.28, 20.37], [3.73, 2.0, 20.13], [1.58, 0.66, 20.3], [0.42, 13.0, 31.46], [2.63, 11.69, 31.63], [2.68, 14.32, 31.63], [3.77, 14.95, 29.26], [1.54, 13.65, 29.33], [3.77, 12.36, 29.33], [0.42, 13.01, 27.05], [2.65, 11.7, 27.05], [2.66, 14.31, 27.05], [3.77, 14.96, 24.79], [1.54, 13.65, 24.79], [3.78, 12.36, 24.8], [0.43, 13.01, 22.56], [2.67, 11.71, 22.56], [2.68, 14.31, 22.53], [3.79, 14.94, 20.27], [1.6, 13.57, 20.35], [3.76, 12.34, 20.09]], "relaxed_positions_A": [[3.82, 5.1, 6.77], [2.88, 2.51, 6.77], [0.19, 3.29, 6.8], [2.04, 0.69, 6.8], [0.68, 1.66, 7.79], [1.55, 4.25, 7.79], [3.76, 3.51, 8.67], [2.95, 0.91, 8.67], [0.71, 0.16, 9.87], [1.53, 2.75, 9.86], [4.18, 1.93, 9.9], [2.53, 4.52, 9.9], [2.95, 0.9, 11.17], [3.76, 3.5, 11.17], [1.52, 4.28, 11.9], [0.71, 1.69, 11.9], [3.78, 5.06, 13.17], [2.92, 2.46, 13.17], [0.32, 3.25, 13.17], [1.92, 0.65, 13.17], [0.7, 1.69, 14.44], [1.54, 4.26, 14.44], [3.77, 3.53, 15.25], [2.93, 0.92, 15.22], [0.66, 0.13, 16.46], [1.52, 2.75, 16.5], [4.12, 1.95, 16.46], [2.56, 4.55, 16.49], [2.97, 0.89, 17.79], [3.69, 3.5, 17.84], [1.27, 4.5, 18.31], [0.62, 1.64, 18.38], [3.82, 10.29, 6.77], [2.88, 7.69, 6.77], [0.19, 8.47, 6.8], [2.04, 5.88, 6.8], [0.68, 6.84, 7.79], [1.55, 9.43, 7.79], [3.76, 8.69, 8.67], [2.95, 6.1, 8.67], [0.71, 5.34, 9.87], [1.53, 7.94, 9.86], [4.18, 7.11, 9.9], [2.53, 9.71, 9.9], [2.95, 6.09, 11.17], [3.76, 8.68, 11.17], [1.52, 9.47, 11.9], [0.71, 6.88, 11.9], [3.78, 10.24, 13.17], [2.92, 7.65, 13.17], [0.32, 8.43, 13.17], [1.92, 5.84, 13.17], [0.71, 6.87, 14.42], [1.53, 9.47, 14.43], [3.75, 8.7, 15.17], [2.97, 6.09, 15.2], [0.73, 5.38, 16.37], [1.56, 7.92, 16.41], [4.19, 7.15, 16.38], [2.58, 9.72, 16.46], [3.22, 6.07, 17.78], [3.71, 8.58, 17.75], [1.41, 9.6, 18.32], [1.31, 7.06, 18.52], [3.82, 15.47, 6.77], [2.88, 12.88, 6.77], [0.19, 13.66, 6.8], [2.04, 11.07, 6.8], [0.68, 12.03, 7.79], [1.55, 14.62, 7.79], [3.76, 13.88, 8.67], [2.95, 11.28, 8.67], [0.71, 10.53, 9.87], [1.53, 13.13, 9.86], [4.18, 12.3, 9.9], [2.53, 14.89, 9.9], [2.95, 11.28, 11.17], [3.76, 13.87, 11.17], [1.52, 14.66, 11.9], [0.71, 12.06, 11.9], [3.78, 15.43, 13.17], [2.92, 12.84, 13.17], [0.32, 13.62, 13.17], [1.92, 11.03, 13.17], [0.7, 12.06, 14.42], [1.51, 14.67, 14.43], [3.73, 13.88, 15.21], [2.95, 11.29, 15.21], [0.69, 10.51, 16.42], [1.52, 13.15, 16.38], [4.17, 12.3, 16.44], [2.56, 14.93, 16.48], [3.05, 11.26, 17.78], [3.63, 13.77, 17.79], [1.44, 14.75, 18.42], [1.04, 12.27, 18.33], [2.55, 9.09, 31.54], [0.29, 7.78, 31.7], [0.34, 10.41, 31.71], [1.43, 11.04, 29.33], [3.67, 9.74, 29.41], [1.43, 8.45, 29.41], [2.55, 9.1, 27.13], [0.31, 7.79, 27.12], [0.32, 10.4, 27.13], [1.43, 11.05, 24.86], [3.66, 9.74, 24.88], [1.43, 8.45, 24.85], [2.52, 9.09, 22.63], [0.27, 7.8, 22.58], [0.29, 10.39, 22.59], [1.46, 11.03, 20.42], [3.67, 9.74, 19.92], [1.37, 8.45, 20.45], [0.31, 5.2, 31.54], [2.52, 3.89, 31.7], [2.57, 6.52, 31.71], [3.66, 7.15, 29.33], [1.43, 5.85, 29.41], [3.66, 4.56, 29.41], [0.31, 5.21, 27.13], [2.54, 3.9, 27.12], [2.56, 6.51, 27.13], [3.66, 7.15, 24.87], [1.42, 5.85, 24.85], [3.66, 4.56, 24.88], [0.31, 5.2, 22.62], [2.56, 3.92, 22.58], [2.55, 6.5, 22.58], [3.61, 7.16, 20.32], [1.42, 5.8, 20.44], [3.6, 4.66, 20.01], [2.55, 1.31, 31.54], [0.29, 0.0, 31.7], [0.34, 2.63, 31.71], [1.43, 3.26, 29.33], [3.67, 1.96, 29.41], [1.43, 0.67, 29.41], [2.55, 1.32, 27.13], [0.31, 0.01, 27.12], [0.32, 2.62, 27.13], [1.43, 3.25, 24.85], [3.66, 1.96, 24.86], [1.44, 0.67, 24.84], [2.56, 1.31, 22.57], [0.32, 0.02, 22.54], [0.3, 2.62, 22.58], [1.41, 3.24, 20.39], [3.61, 2.02, 20.23], [1.5, 0.63, 20.34], [0.31, 12.98, 31.54], [2.52, 11.67, 31.7], [2.57, 14.3, 31.71], [3.66, 14.93, 29.33], [1.43, 13.63, 29.41], [3.66, 12.34, 29.41], [0.31, 12.99, 27.13], [2.54, 11.68, 27.12], [2.56, 14.29, 27.13], [3.67, 14.94, 24.85], [1.43, 13.63, 24.84], [3.68, 12.34, 24.87], [0.35, 12.99, 22.6], [2.59, 11.68, 22.6], [2.6, 14.28, 22.56], [3.71, 14.93, 20.27], [1.51, 13.56, 20.41], [3.68, 12.35, 20.08]], "largest_force_eV_per_A": 0.087}, "run_times": ["structure search with the learned potential PET-MAD and D3 (168 atoms): 253 s on 16 vCPUs (Intel Xeon).", "r²SCAN+rVV10 relaxation of a slab in our DFT code, 5 runs (72 to 168 atoms): 72 to 2,443 s each on 16 vCPUs (AMD EPYC, Intel Xeon).", "r²SCAN+rVV10 single point of a slab in our DFT code, 5 runs (72 to 168 atoms): 55 to 276 s each on 16 vCPUs (AMD EPYC, Intel Xeon)."]}